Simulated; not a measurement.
{"formula": "BaCaCu2Si2", "space_group": "P-3m1", "property": "plasma frequency and Fermi velocity", "method": {"name": "r²SCAN", "program": "The DFT code and BoltzTraP2 26.3.1", "known_error": "In our tests on 28 metals, its plasma frequencies missed the measured ones by 13% in the median and were mostly too high, most of all in the magnets Fe and FeSn, at 1.7 and 2.6 times the measured."}, "notes": ["BoltzTraP2 interpolated the bands from 183 irreducible k-points. The sums over the Fermi surface are at 300 K, without spin–orbit coupling. The plasma frequency is Drude's, unscreened. All electrons are taken to have one mean free path λ, which isn't calculated. Correlations that make electrons heavier are left out."], "structure": {"cell": {"a": 4.1, "c": 9.254}, "sites": [["Ba", "1a", 0, 0, 0], ["Ca", "1b", 0, 0, 0.5], ["Cu", "2d", "1/3", "2/3", 0.2768], ["Si", "2d", "1/3", "2/3", 0.7293]], "relaxed_in": "r²SCAN", "starting_structure": "a calculated one from the Alexandria database"}, "values": {"plasma_frequency_eV": 4.79, "rms_fermi_velocity_1e5_m_per_s": 5.35, "resistivity_times_mean_free_path_1e-16_ohm_m2": 13.4, "lowest_plasma_frequency_eV": 2.37, "highest_plasma_frequency_eV": 5.62, "resistivity_times_mean_free_path_along_best_axis_1e-16_ohm_m2": 10.5, "resistivity_times_mean_free_path_along_worst_axis_1e-16_ohm_m2": 30.0}, "ground_state": {"method": "r²SCAN", "program": "dft", "energy_above_hull_meV_per_atom": 53, "magnetic_order": "none"}, "notes_on_the_results": {"notes": ["The plasma frequency is 5.62 eV in the ab plane and 2.37 along c, with a root mean square of 4.79. On their own k-mesh, these sums have 0.69 states per eV and atom at the Fermi level.", "The resistivity times λ is 10.5 × 10⁻¹⁶ Ω m² in the ab plane and 30.0 along c, with a harmonic mean of 13.4."]}, "run_times": {"this_property": ["r²SCAN single point with band energies, 2 runs (6 atoms, 450 k-points): 14 s (bands at 68 k-points) and 22 s (bands at 183 k-points) on 4 vCPUs (AMD EPYC).", "r²SCAN single point with band energies (6 atoms, 450 k-points, bands at 320 k-points): 12 s on 16 vCPUs (AMD EPYC).", "BoltzTraP2, band interpolation and Boltzmann transport, 2 runs (6 atoms, 6 bands): 7 s (183 irreducible k-points) and 8 s (68 irreducible k-points) on 4 vCPUs (Intel Xeon).", "Together these used 6.6 vCPU-minutes."]}}